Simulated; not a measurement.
{"formula": "Na2ZnCoF6", "space_group": "P2_1/c", "property": "magnetic ordering temperature, exchange couplings and magnons", "method": {"name": "r²SCAN+U (U = 2.3 eV on Co) fit to collinear orders' energies, with a classical Monte Carlo", "program": "The DFT code and UppASD 6.0.2", "known_error": "On oxides and fluorides with a U it was mostly too low, and came within a quarter of the measured ordering temperature for 7 of 9 in our first test but only 1 of 11 in a second, where it gave 0.1 to 2 times the measured one, and it was far too high for a ferromagnetic iodide."}, "notes": ["The couplings are from the energies of collinear orders, with the relaxed crystal held. 18 runs were made, in cells of up to 40 atoms. The k-meshes have 18 to 36 points.", "The Curie–Weiss temperature is much rougher than an ordering temperature, and can have the wrong sign where couplings compete.", "A coupling's neighbours are the number of such pairs that an atom of its first site has, on average.", "With the same couplings, quantum spins S would have mean-field and Curie–Weiss temperatures (S + 1)/S times as large as these classical ones.", "With a U the couplings and magnons may still be too strong. Classical spins order too low, which can hide that in the temperature.", "The remaining notes are on the crystal's structure and ground state.", "In our tests on five chlorides and bromides, the gap in r²SCAN with a U was up to 1.5 eV too narrow. We have tested no fluoride, whose gap may be several eV too narrow.", "r²SCAN+U can choose the wrong magnetic order, or give one to a crystal that really has none."], "caution": "Some of these results are doubtful; see the notes after them.", "values": {"neel_temperature_K": 1.1, "mean_field_temperature_K": 2.3, "curie_weiss_temperature_K": -4.9, "model_keeps_the_order": true, "magnon_bandwidth_meV": 0.63, "fastest_magnon_speed_km_per_s": 0.37, "mean_spins_with_what_they_induce_μB": {"Co": 3.0}, "chief_couplings": [{"pair": "Co–Co", "distance_Å": 5.38, "neighbours": 2, "spins": "opposed", "J_meV": -0.12}, {"pair": "Co–Co", "distance_Å": 5.48, "neighbours": 4, "spins": "half opposed", "J_meV": -0.1}, {"pair": "Co–Co", "distance_Å": 5.48, "neighbours": 4, "spins": "half opposed", "J_meV": -0.08}, {"pair": "Co–Co", "distance_Å": 5.6, "neighbours": 2, "spins": "opposed", "J_meV": -0.16}, {"pair": "Co–Co", "distance_Å": 7.73, "neighbours": 2, "spins": "parallel", "J_meV": 0.0}, {"pair": "Co–Co", "distance_Å": 7.76, "neighbours": 2, "spins": "parallel", "J_meV": 0.01}]}, "structure": {"cell": {"a": 5.377, "b": 5.597, "c": 9.4, "beta": 124.73}, "sites": [["Na", "4e", 0.2314, 0.0618, 0.7502], ["Zn", "2a", 0, 0, 0], ["Co", "2d", 0.5, 0, 0.5], ["F", "4e", 0.1351, 0.2008, 0.4402], ["F", "4e", 0.246, 0.6997, 0.4434], ["F", "4e", 0.3601, 0.0428, 0.2489]], "relaxed_in": "r²SCAN+U (U = 2.3 eV on Co)", "starting_structure": "a calculated one from the Alexandria database"}, "ground_state": {"method": "r²SCAN+U", "program": "dft", "energy_above_hull_meV_per_atom": 1, "magnetic_order": "antiferromagnetic"}, "notes_on_the_results": {"notes": ["They are fitted to E = −Σ J e·e over pairs of unit vectors, so a positive J favours parallel spins. There are 7 couplings, out to 9.4 Å, which take in those of longer bonds. Of the couplings, 1 is too small to tell from none, and taken as none. The fit has no separate term for 3 bonds within that reach, the shortest at 7.76 Å, so their couplings are either missing or taken in by others. The fit misses the energies by 0.00 meV per spin, where those energies span 0.93 meV per spin.", "All of one atom's couplings add up to: Co +0.60 meV. In such a sum each counts as positive where it favours this order. In the model, parallel spins lie 0.93 meV per spin above this order, with the structure held.", "In the model this order is stable against every small turn, so no spiral, canting or other order lies lower.", "Couplings that oppose this order cancel 37% of those that favour it. The Monte Carlo's figure is sensitive to errors in that share.", "The magnons are from linear spin-wave theory without anisotropy. The lowest branch's long waves travel at up to 0.17 km/s. Another branch, with little or no gap, reaches 0.37 km/s, by the same theory in our own scripts. The second is taken as the magnons' speed."]}, "run_times": {"this_property": ["r²SCAN+U single point, 17 runs (spin-polarised): from 10 s (20 atoms, 36 k-points) to 43 s (40 atoms, 3×3×3 k-mesh) on 16 vCPUs (Intel Xeon), summing to 6.4 min.", "r²SCAN+U single point (20 atoms, 36 k-points, spin-polarised): 25 s on 4 vCPUs (Intel Xeon).", "UppASD, classical Heisenberg Monte Carlo temperature scan with the model's ground state and spin waves (4 spins and 32 couplings per cell, supercells of some thousands of spins): 18 s on 16 vCPUs (Intel Xeon).", "Together these used 1.8 vCPU-hours."]}}